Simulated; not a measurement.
{"formula": "K3Al2P3", "space_group": "P2_1/m", "property": "spin–orbit splittings at the band edges", "method": {"name": "r²SCAN with spin–orbit coupling", "program": "dft", "known_error": "In our tests on 11 semiconductors with no atom heavier than tellurium, r²SCAN's split-off energies were typically 5% under the measured ones (in Carrier and Wei, arXiv:cond-mat/0403409), while its gaps are usually too narrow, and its spin splittings have had only one test against measurement (Sakano et al., arXiv:1205.3005)."}, "notes": ["The bands, and so the gap, were made self-consistent with spin–orbit coupling, with no atom moved.", "The crystal has an inversion, which with time reversal keeps every level twofold, so no band's spins are split.", "Coordinates of k are in the reciprocal axes of the conventional cell.", "The remaining notes are on the crystal's structure and ground state.", "The gap in r²SCAN+rVV10 is typically 20 to 30% too narrow, by our tests."], "structure": {"cell": {"a": 7.318, "b": 5.777, "c": 10.151, "beta": 110.19}, "sites": [["K", "2e", 0.0236, 0.25, 0.1474], ["K", "2e", 0.3633, 0.25, 0.9336], ["K", "2e", 0.9528, 0.25, 0.5833], ["Al", "4f", 0.4789, 0, 0.3435], ["P", "2e", 0.3168, 0.25, 0.467], ["P", "2e", 0.6644, 0.25, 0.2585], ["P", "2e", 0.7425, 0.25, 0.8182]], "relaxed_in": "r²SCAN+rVV10", "starting_structure": "a calculated one from the Open Quantum Materials Database"}, "values": {"r²SCAN_gap_without_the_coupling_eV": 2.17, "r²SCAN_gap_with_the_coupling_eV": 2.17, "valence_top_at": "Γ", "conduction_bottom_at": "zone-boundary point k = (0.5, 0, 0)", "valence_spin_splitting_meV": 0, "valence_spin_splitting_coefficient_α_eV_Å": 0, "conduction_spin_splitting_meV": 0, "conduction_spin_splitting_coefficient_α_eV_Å": 0}, "ground_state": {"method": "r²SCAN+rVV10", "program": "dft", "energy_above_hull_meV_per_atom": 0, "magnetic_order": "none"}, "notes_on_the_results": {"notes": ["Without the coupling, neither edge is a threefold level that lies clear of the other bands, so no split-off energy is given."]}, "run_times": {"this_property": ["r²SCAN single point (16 atoms, 24 k-points): 13 s on 4 vCPUs (Intel Xeon).", "r²SCAN single point (16 atoms, 96 k-points): 7 s on 16 vCPUs (Intel Xeon).", "r²SCAN single point with band energies (16 atoms, 24 k-points, bands at 71 k-points): 10 s on 16 vCPUs (Intel Xeon).", "r²SCAN single point with band energies, 2 runs (16 atoms, 24 k-points): 13 s (bands at 20 k-points) and 15 s (bands at 22 k-points) on 4 vCPUs (Intel Xeon).", "r²SCAN+SOC single point with band energies (16 atoms, 24 k-points, with a search for the band edges over many further k-points): 8 s on 16 vCPUs (AMD EPYC).", "Together these used 9.4 vCPU-minutes."]}}